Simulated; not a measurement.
{"formula": "LaTaS4", "space_group": "I4_1/amd", "property": "spin–orbit splittings at the band edges", "method": {"name": "r²SCAN with spin–orbit coupling", "program": "dft", "known_error": "In our tests on 11 semiconductors with no atom heavier than tellurium, r²SCAN's split-off energies were typically 5% under the measured ones (in Carrier and Wei, arXiv:cond-mat/0403409), while its gaps are usually too narrow, and its spin splittings have had only one test against measurement (Sakano et al., arXiv:1205.3005)."}, "notes": ["The bands, and so the gap, were made self-consistent with spin–orbit coupling, with no atom moved.", "The crystal has an inversion, which with time reversal keeps every level twofold, so no band's spins are split.", "Coordinates of k are in the reciprocal axes of the conventional cell.", "The remaining notes are on the crystal's structure and ground state.", "The gap in r²SCAN+rVV10 is typically 20 to 30% too narrow, by our tests."], "values": {"r²SCAN_gap_without_the_coupling_eV": 1.96, "r²SCAN_gap_with_the_coupling_eV": 1.97, "valence_top_at": "near k = (0, 0, 0.33)", "conduction_bottom_at": "Γ", "valence_spin_splitting_meV": 0, "valence_spin_splitting_coefficient_α_eV_Å": 0, "conduction_spin_splitting_meV": 0, "conduction_spin_splitting_coefficient_α_eV_Å": 0}, "structure": {"origin_choice": 2, "cell": {"a": 9.308, "c": 7.774}, "sites": [["La", "4a", 0, 0.75, 0.125], ["Ta", "4b", 0, 0.25, 0.375], ["S", "16h", 0, 0.0616, 0.1924]], "relaxed_in": "r²SCAN+rVV10", "starting_structure": "a calculated one from the Alexandria database"}, "ground_state": {"method": "r²SCAN+rVV10", "program": "dft", "energy_above_hull_meV_per_atom": 68, "magnetic_order": "none"}, "notes_on_the_results": {"notes": ["Without the coupling, neither edge is a threefold level that lies clear of the other bands, so no split-off energy is given."]}, "run_times": {"this_property": ["r²SCAN single point, 2 runs (12 atoms): 6 s (3×3×3 k-mesh) and 9 s (5×5×5 k-mesh) on 4 vCPUs (AMD EPYC).", "r²SCAN single point with band energies, 2 runs (12 atoms, 3×3×3 k-mesh): 9 s (bands at 9 k-points) and 11 s (bands at 37 k-points) on 4 vCPUs (AMD EPYC).", "r²SCAN+SOC single point with band energies (12 atoms, 3×3×3 k-mesh, with a search for the band edges over many further k-points): 6 s on 16 vCPUs (AMD EPYC).", "Together these used 3.9 vCPU-minutes."]}}